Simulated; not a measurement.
{"pair": "Kr–Pb", "atomic_numbers": [36, 82], "series": ["Short-range repulsion between Kr and another atom", "Short-range repulsion between Pb and another atom"], "about": "The energy of two neutral atoms as they're pushed together, over that of the separate atoms in the same method. It sets how an ion scatters and slows in plasma etching, sputtering and implantation. Each value is that of the lowest electronic state found with the nuclei at rest. A real collision can be too fast to stay in that state, and can eject electrons, and in a solid the neighbours change the last few eV.", "method": "All-electron calculations in PySCF, spin-unrestricted, with scalar relativity (spin-free X2C), Gaussian nuclei, density fitting and no spin–orbit coupling. The basis is Dyall's uncontracted all-electron triple-zeta one, to which we added even-tempered diffuse functions, and d and f functions in its gaps. It has no counterpoise correction. Of the functionals, r²SCAN is the main one, and only ωB97M-V has a term for dispersion.", "search": "At each distance r²SCAN searched the spins and the numbers of filled σ, π, δ and φ orbitals, in the like double-zeta basis, with real orbitals and the symmetry C2v. It moved one electron at a time, tried the neighbouring distances' configurations and orbitals, and tried opposite spins on the two atoms. The other methods ranked up to twelve of its configurations within 2 eV of its lowest, in that basis. Its own lowest few and each of theirs were then run in the triple-zeta basis, where each method gives its lowest. They all start from r²SCAN's orbitals, so they can miss a state that it puts higher or lacks, as where Hartree–Fock would part the two spins further, or slide into another of the same symmetry. No solution's stability was tested, so one may be a saddle point, and too high. For each free atom, up to eight within 2 eV were run in every method. A d-block atom was also run from every high-spin filling of its s and d orbitals, and of their hybrids. Under about 100 eV, Hartree–Fock then made a like search of its own for the pair, and gives the lower of its two results. MP2 and CCSD(T) weren't run on that search's states.", "correlated_methods": "CCSD(T) is unrestricted MP2 in the triple-zeta basis, plus the difference between CCSD(T) and MP2 in the double-zeta one, without its highest empty orbitals. For the pair it's the lowest over the configurations that are lowest in r²SCAN, ωB97M-V or MP2. A run with an amplitude over 0.6 has broken down, and isn't counted, for the pair or for an atom. CCSD(T) also needs the same Hartree–Fock determinant in both bases. So under 100 eV it isn't given where a jump in the difference between their MP2 correlation energies suggests otherwise, as at about 0.2% of points. MP2 and CCSD(T) correlate the outer 22 of the 118 electrons, and are given only at distances where a gap still lies between those and the rest. In MP2 tests of four heavy pairs that freeze shallow shells, that raised the repulsion by up to 4% at 20 to 110 eV, and by up to 16% at a few eV.", "formulas": "ZBL, Kr–C and Molière aren't calculations of this pair. They're the general screened Coulomb formulas that simulators of sputtering and implantation use, with the last two on Firsov's screening length, as in SDTrimSP's manual (Mutzke et al., report IPP 2019-02).", "numerical_checks": "A sample of 89 pairs was searched again, about twice as widely. Atoms with open d shells are the hardest to search, and there is one such atom in 39 of those pairs, and two in 14. Of the sample's 1845 distances, the second search was over 0.05 eV lower at 5 (at worst by 0.08 eV, for Mg–La at 2.2 Å, or 4% of its energy of 2.11 eV), and the first at 4 (at worst by 0.12 eV, for Br–Zr at 2 Å, or 7.1% of its energy of -1.67 eV). At 24 test geometries of 12 pairs, a much finer grid, exact integrals on the same density, and dropping fewer nearly dependent functions each moved r²SCAN's repulsion by at most 0.004 eV, and at most 0.7%.", "lab_check": "This sort of pair hasn't been checked against measurements, which we have only for pairs of noble gases. Pairs of noble gases missed our check against 26 curves of 14 pairs, which were fitted to the scattering of fast beams between 1954 and 1974, and mostly come from one review (Leonas, Sov. Phys. Usp. 15, 266 (1973)). At the middles of those curves, from 0.4 to 78 eV, r²SCAN's closest approach is off by a mean 5.4% (the mark was 5%, the signed mean is +3.7% and the worst 13%), CCSD(T)'s by 5.4% and the ZBL formula's by 9.7%. In its changes between pairs, of a mean 0.61 Å, r²SCAN is off by 21% (the mark was a third), with the right sign in 219 of the 222 over 0.1 Å.", "doubts": ["All the methods lack spin–orbit coupling, which is strong in Pb. In rough tests of six pairs with W, Pt, Pb or Bi (smeared r²SCAN without spin, in the double-zeta basis), it raised the repulsion by 8 to 48% at 2 to 5 eV, and moved it by up to 5% near 35 eV, and by at most 0.6% over 200 eV. So the last few eV are probably too low, and the free atom's spin needn't be the real one's."], "free_atoms_in_r²SCAN": {"Kr": {"spin": 0, "highest_filled_level_eV": -9.65}, "Pb": {"spin": 2, "highest_filled_level_eV": -4.2}}, "energies_eV": [{"distance_Å": 0.35, "r²SCAN": 10078.4, "LDA": 10053.0, "PBE0": 10072.2, "ωB97M-V": 10077.8, "Hartree–Fock": 10094.1, "ZBL": 10866.9, "Kr–C": 9708.1, "Molière": 11122.0}, {"distance_Å": 0.4, "r²SCAN": 6967.3, "LDA": 6945.7, "PBE0": 6962.4, "ωB97M-V": 6967.0, "Hartree–Fock": 6981.2, "ZBL": 7469.3, "Kr–C": 6604.7, "Molière": 7915.8}, {"distance_Å": 0.45, "r²SCAN": 4908.9, "LDA": 4890.7, "PBE0": 4904.7, "ωB97M-V": 4908.7, "Hartree–Fock": 4920.6, "ZBL": 5279.8, "Kr–C": 4616.0, "Molière": 5751.8}, {"distance_Å": 0.5, "r²SCAN": 3501.6, "LDA": 3487.3, "PBE0": 3498.1, "ωB97M-V": 3501.6, "Hartree–Fock": 3508.7, "MP2": 3503.7, "CCSD(T)": 3504.5, "ZBL": 3817.7, "Kr–C": 3298.7, "Molière": 4243.4}, {"distance_Å": 0.6, "r²SCAN": 1906.3, "LDA": 1896.1, "PBE0": 1904.2, "ωB97M-V": 1906.7, "Hartree–Fock": 1912.0, "MP2": 1907.6, "CCSD(T)": 1908.3, "ZBL": 2103.9, "Kr–C": 1776.1, "Molière": 2385.8}, {"distance_Å": 0.7, "r²SCAN": 1121.6, "LDA": 1113.4, "PBE0": 1120.1, "ωB97M-V": 1121.9, "Hartree–Fock": 1127.5, "MP2": 1123.2, "CCSD(T)": 1123.9, "ZBL": 1222.3, "Kr–C": 1008.5, "Molière": 1382.6}, {"distance_Å": 0.8, "r²SCAN": 684.7, "LDA": 678.1, "PBE0": 683.7, "ωB97M-V": 685.1, "Hartree–Fock": 690.2, "MP2": 686.5, "CCSD(T)": 687.2, "ZBL": 738.6, "Kr–C": 594.8, "Molière": 818.5}, {"distance_Å": 0.9, "r²SCAN": 425.4, "LDA": 420.2, "PBE0": 424.6, "ωB97M-V": 425.8, "Hartree–Fock": 429.8, "MP2": 426.6, "CCSD(T)": 427.2, "ZBL": 460.5, "Kr–C": 360.5, "Molière": 492.4}, {"distance_Å": 1.0, "r²SCAN": 270.6, "LDA": 266.4, "PBE0": 270.0, "ωB97M-V": 270.9, "Hartree–Fock": 274.2, "MP2": 271.2, "CCSD(T)": 271.8, "ZBL": 294.8, "Kr–C": 223.0, "Molière": 299.9}, {"distance_Å": 1.1, "r²SCAN": 177.0, "LDA": 173.6, "PBE0": 176.6, "ωB97M-V": 177.3, "Hartree–Fock": 180.1, "MP2": 177.3, "CCSD(T)": 177.9, "ZBL": 193.1, "Kr–C": 140.0, "Molière": 184.5}, {"distance_Å": 1.2, "r²SCAN": 118.7, "LDA": 115.9, "PBE0": 118.4, "ωB97M-V": 119.0, "Hartree–Fock": 121.5, "MP2": 118.9, "CCSD(T)": 119.5, "ZBL": 129.1, "Kr–C": 88.87, "Molière": 114.5}, {"distance_Å": 1.3, "r²SCAN": 81.09, "LDA": 78.67, "PBE0": 80.86, "ωB97M-V": 81.37, "Hartree–Fock": 83.64, "MP2": 81.24, "CCSD(T)": 81.78, "ZBL": 87.99, "Kr–C": 56.94, "Molière": 71.5}, {"distance_Å": 1.4, "r²SCAN": 56.07, "LDA": 53.98, "PBE0": 55.9, "ωB97M-V": 56.32, "Hartree–Fock": 58.39, "MP2": 56.2, "CCSD(T)": 56.7, "ZBL": 60.99, "Kr–C": 36.74, "Molière": 44.93}, {"distance_Å": 1.5, "r²SCAN": 39.04, "LDA": 37.25, "PBE0": 38.92, "ωB97M-V": 39.27, "Hartree–Fock": 41.13, "MP2": 39.17, "CCSD(T)": 39.62, "ZBL": 42.93, "Kr–C": 23.85, "Molière": 28.38}, {"distance_Å": 1.6, "r²SCAN": 27.29, "LDA": 25.75, "PBE0": 27.21, "ωB97M-V": 27.5, "Hartree–Fock": 29.14, "MP2": 27.42, "CCSD(T)": 27.81, "ZBL": 30.65, "Kr–C": 15.56, "Molière": 18.01}, {"distance_Å": 1.8, "r²SCAN": 13.38, "LDA": 12.24, "PBE0": 13.36, "ωB97M-V": 13.55, "Hartree–Fock": 14.82, "MP2": 13.5, "CCSD(T)": 13.78, "ZBL": 16.18, "Kr–C": 6.702, "Molière": 7.332}, {"distance_Å": 2.0, "r²SCAN": 6.498, "LDA": 5.648, "PBE0": 6.523, "ωB97M-V": 6.651, "Hartree–Fock": 7.63, "MP2": 6.618, "CCSD(T)": 6.823, "ZBL": 8.884, "Kr–C": 2.925, "Molière": 3.022}, {"distance_Å": 2.2, "r²SCAN": 3.059, "LDA": 2.416, "PBE0": 3.108, "ωB97M-V": 3.193, "Hartree–Fock": 3.959, "MP2": 3.167, "CCSD(T)": 3.321, "ZBL": 5.022, "Kr–C": 1.289, "Molière": 1.258}, {"distance_Å": 2.4, "r²SCAN": 1.348, "LDA": 0.86, "PBE0": 1.408, "ωB97M-V": 1.46, "Hartree–Fock": 2.058, "MP2": 1.436, "CCSD(T)": 1.553, "ZBL": 2.902, "Kr–C": 0.573, "Molière": 0.528}, {"distance_Å": 2.6, "r²SCAN": 0.518, "LDA": 0.149, "PBE0": 0.58, "ωB97M-V": 0.605, "Hartree–Fock": 1.067, "MP2": 0.584, "CCSD(T)": 0.673, "ZBL": 1.705, "Kr–C": 0.257, "Molière": 0.223}, {"distance_Å": 2.8, "r²SCAN": 0.135, "LDA": -0.141, "PBE0": 0.196, "ωB97M-V": 0.198, "Hartree–Fock": 0.549, "MP2": 0.181, "CCSD(T)": 0.247, "ZBL": 1.014, "Kr–C": 0.116, "Molière": 0.095}, {"distance_Å": 3.0, "r²SCAN": -0.026, "LDA": -0.229, "PBE0": 0.03, "ωB97M-V": 0.018, "Hartree–Fock": 0.28, "MP2": 0.004, "CCSD(T)": 0.053, "ZBL": 0.609, "Kr–C": 0.052, "Molière": 0.041}, {"distance_Å": 3.25, "r²SCAN": -0.086, "LDA": -0.22, "PBE0": -0.038, "ωB97M-V": -0.059, "Hartree–Fock": 0.118, "MP2": -0.071, "CCSD(T)": -0.038, "ZBL": 0.325, "Kr–C": 0.02, "Molière": 0.014}], "closest_approach": {"about": "The turning point of a head-on collision with that energy in the centre-of-mass frame, by interpolating each method's energies.", "values": [{"energy_eV": 1, "distance_Å": {"r²SCAN": 2.467, "LDA": 2.374, "PBE0": 2.48, "ωB97M-V": 2.49, "Hartree–Fock": 2.62, "MP2": 2.484, "CCSD(T)": 2.508, "ZBL": 2.805, "Kr–C": 2.262, "Molière": 2.253}, "formulas'_errors_in_%_of_r²SCAN's_distance": {"ZBL": 13.7, "Kr–C": -8.3, "Molière": -8.7}, "of_the_methods_but_Hartree–Fock": {"spread_in_%_of_r²SCAN's_distance": 5.4, "against_ZBL": "all stop the atoms closer together"}}, {"energy_eV": 3, "distance_Å": {"r²SCAN": 2.205, "LDA": 2.151, "PBE0": 2.209, "ωB97M-V": 2.217, "Hartree–Fock": 2.285, "MP2": 2.214, "CCSD(T)": 2.228, "ZBL": 2.388, "Kr–C": 1.994, "Molière": 2.002}, "formulas'_errors_in_%_of_r²SCAN's_distance": {"ZBL": 8.3, "Kr–C": -9.6, "Molière": -9.2}, "of_the_methods_but_Hartree–Fock": {"spread_in_%_of_r²SCAN's_distance": 3.4, "against_ZBL": "all stop the atoms closer together"}}, {"energy_eV": 10, "distance_Å": {"r²SCAN": 1.881, "LDA": 1.853, "PBE0": 1.881, "ωB97M-V": 1.886, "Hartree–Fock": 1.918, "MP2": 1.885, "CCSD(T)": 1.892, "ZBL": 1.96, "Kr–C": 1.705, "Molière": 1.731}, "formulas'_errors_in_%_of_r²SCAN's_distance": {"ZBL": 4.2, "Kr–C": -9.4, "Molière": -8.0}, "of_the_methods_but_Hartree–Fock": {"spread_in_%_of_r²SCAN's_distance": 2.0, "against_ZBL": "all stop the atoms closer together"}}, {"energy_eV": 30, "distance_Å": {"r²SCAN": 1.574, "LDA": 1.559, "PBE0": 1.573, "ωB97M-V": 1.576, "Hartree–Fock": 1.592, "MP2": 1.575, "CCSD(T)": 1.579, "ZBL": 1.606, "Kr–C": 1.447, "Molière": 1.488}, "formulas'_errors_in_%_of_r²SCAN's_distance": {"ZBL": 2.1, "Kr–C": -8.1, "Molière": -5.4}, "of_the_methods_but_Hartree–Fock": {"spread_in_%_of_r²SCAN's_distance": 1.3, "against_ZBL": "all stop the atoms closer together"}}, {"energy_eV": 100, "distance_Å": {"r²SCAN": 1.245, "LDA": 1.238, "PBE0": 1.244, "ωB97M-V": 1.245, "Hartree–Fock": 1.252, "MP2": 1.245, "CCSD(T)": 1.246, "ZBL": 1.266, "Kr–C": 1.174, "Molière": 1.229}, "formulas'_errors_in_%_of_r²SCAN's_distance": {"ZBL": 1.7, "Kr–C": -5.7, "Molière": -1.3}, "of_the_methods_but_Hartree–Fock": {"spread_in_%_of_r²SCAN's_distance": 0.7, "against_ZBL": "all stop the atoms closer together"}}, {"energy_eV": 300, "distance_Å": {"r²SCAN": 0.977, "LDA": 0.973, "PBE0": 0.976, "ωB97M-V": 0.977, "Hartree–Fock": 0.979, "MP2": 0.977, "CCSD(T)": 0.978, "ZBL": 0.996, "Kr–C": 0.938, "Molière": 1.0}, "formulas'_errors_in_%_of_r²SCAN's_distance": {"ZBL": 2.0, "Kr–C": -4.0, "Molière": 2.4}, "of_the_methods_but_Hartree–Fock": {"spread_in_%_of_r²SCAN's_distance": 0.4, "against_ZBL": "all stop the atoms closer together"}}, {"energy_eV": 1000, "distance_Å": {"r²SCAN": 0.723, "LDA": 0.721, "PBE0": 0.722, "ωB97M-V": 0.723, "Hartree–Fock": 0.724, "MP2": 0.723, "CCSD(T)": 0.723, "ZBL": 0.739, "Kr–C": 0.702, "Molière": 0.761}, "formulas'_errors_in_%_of_r²SCAN's_distance": {"ZBL": 2.3, "Kr–C": -2.9, "Molière": 5.3}, "of_the_methods_but_Hartree–Fock": {"spread_in_%_of_r²SCAN's_distance": 0.3, "against_ZBL": "all stop the atoms closer together"}}, {"energy_eV": 3000, "distance_Å": {"r²SCAN": 0.524, "LDA": 0.523, "PBE0": 0.524, "ωB97M-V": 0.524, "Hartree–Fock": 0.524, "MP2": 0.524, "CCSD(T)": 0.524, "ZBL": 0.539, "Kr–C": 0.515, "Molière": 0.559}, "formulas'_errors_in_%_of_r²SCAN's_distance": {"ZBL": 2.9, "Kr–C": -1.8, "Molière": 6.7}, "of_the_methods_but_Hartree–Fock": {"spread_in_%_of_r²SCAN's_distance": 0.1, "against_ZBL": "all stop the atoms closer together"}}]}, "momentum_transfer_cross_section": {"about": "The classical scattering integral of 1 − cos θ over the impact area, at that energy in the centre-of-mass frame, by our own quadrature. A calculated curve counts only where it's positive, so the pair's attraction is left out. The nuclear stopping is the energy that the moving atom loses to one at rest, integrated over the impact area, and so is that area times half its loss in a head-on collision. It's for the elements' mean masses, and leaves out electronic stopping.", "values": [{"energy_eV": 100, "area_Å²": {"r²SCAN": 5.63, "LDA": 5.57, "PBE0": 5.63, "ωB97M-V": 5.64, "Hartree–Fock": 5.71, "MP2": 5.64, "CCSD(T)": 5.65, "ZBL": 5.8, "Kr–C": 4.91, "Molière": 5.31}, "formulas'_errors_in_%_of_r²SCAN's_area": {"ZBL": 2.9, "Kr–C": -12.9, "Molière": -5.8}, "nuclear_stopping": {"Kr on Pb": {"energy_in_the_laboratory_eV": 140, "eV_Å²": {"r²SCAN": 325.0, "ZBL": 334.0}}, "Pb on Kr": {"energy_in_the_laboratory_eV": 347, "eV_Å²": {"r²SCAN": 802.0, "ZBL": 825.0}}}}, {"energy_eV": 300, "area_Å²": {"r²SCAN": 3.53, "LDA": 3.5, "PBE0": 3.52, "ωB97M-V": 3.53, "Hartree–Fock": 3.55, "MP2": 3.53, "CCSD(T)": 3.53, "ZBL": 3.65, "Kr–C": 3.22, "Molière": 3.6}, "formulas'_errors_in_%_of_r²SCAN's_area": {"ZBL": 3.5, "Kr–C": -8.8, "Molière": 2.2}, "nuclear_stopping": {"Kr on Pb": {"energy_in_the_laboratory_eV": 421, "eV_Å²": {"r²SCAN": 609.0, "ZBL": 631.0}}, "Pb on Kr": {"energy_in_the_laboratory_eV": 1042, "eV_Å²": {"r²SCAN": 1510.0, "ZBL": 1560.0}}}}, {"energy_eV": 1000, "area_Å²": {"r²SCAN": 1.99, "LDA": 1.98, "PBE0": 1.99, "ωB97M-V": 1.99, "Hartree–Fock": 2.0, "MP2": 2.0, "CCSD(T)": 2.0, "ZBL": 2.07, "Kr–C": 1.86, "Molière": 2.17}, "formulas'_errors_in_%_of_r²SCAN's_area": {"ZBL": 4.0, "Kr–C": -6.5, "Molière": 8.9}, "nuclear_stopping": {"Kr on Pb": {"energy_in_the_laboratory_eV": 1404, "eV_Å²": {"r²SCAN": 1150.0, "ZBL": 1190.0}}, "Pb on Kr": {"energy_in_the_laboratory_eV": 3473, "eV_Å²": {"r²SCAN": 2840.0, "ZBL": 2950.0}}}}, {"energy_eV": 3000, "area_Å²": {"r²SCAN": 1.08, "LDA": 1.08, "PBE0": 1.08, "ωB97M-V": 1.08, "Hartree–Fock": 1.09, "MP2": 1.09, "CCSD(T)": 1.09, "ZBL": 1.14, "Kr–C": 1.04, "Molière": 1.23}, "formulas'_errors_in_%_of_r²SCAN's_area": {"ZBL": 5.6, "Kr–C": -4.1, "Molière": 13.8}, "nuclear_stopping": {"Kr on Pb": {"energy_in_the_laboratory_eV": 4213, "eV_Å²": {"r²SCAN": 1870.0, "ZBL": 1980.0}}, "Pb on Kr": {"energy_in_the_laboratory_eV": 10418, "eV_Å²": {"r²SCAN": 4630.0, "ZBL": 4890.0}}}}]}, "electronic_states": {"about": "In r²SCAN. The screening is the energy as a share of the bare nuclei's repulsion. The spin is the excess of electrons with one spin over those with the other, or 2S. Where S² is well over S(S + 1), the determinant mixes several spin states, and its spin needn't be the true ground state's. Other methods' spins are given where their lowest configuration's differs. A dipole is positive if the second atom's end is. The next configuration's energy is over the lowest's, and is given only where one that was run lies within 1 eV. It has to differ in its numbers of σ, π, δ or φ electrons, or of doubly filled orbitals.", "values": [{"distance_Å": 0.35, "screening": 0.083, "electrons": "40 σ, 48 π, 22 δ, 8 φ", "spin": 2, "S²": 2.01, "highest_filled_level_eV": -4.67, "dipole_D": -2.78, "next_configuration_eV": 0.73, "starts_tried": 19}, {"distance_Å": 0.4, "screening": 0.0656, "electrons": "42 σ, 48 π, 21 δ, 7 φ", "spin": 2, "S²": 2.01, "highest_filled_level_eV": -3.49, "dipole_D": -3.09, "spin_in_other_methods": {"Hartree–Fock": 4}, "next_configuration_eV": 0.5, "starts_tried": 22}, {"distance_Å": 0.45, "screening": 0.052, "electrons": "42 σ, 48 π, 22 δ, 6 φ", "spin": 4, "S²": 6.01, "highest_filled_level_eV": -2.08, "dipole_D": 1.64, "next_configuration_eV": 0.31, "starts_tried": 26}, {"distance_Å": 0.5, "screening": 0.0412, "electrons": "42 σ, 50 π, 22 δ, 4 φ", "spin": 4, "S²": 6.01, "highest_filled_level_eV": -3.33, "dipole_D": 1.49, "next_configuration_eV": 0.17, "starts_tried": 29}, {"distance_Å": 0.6, "screening": 0.0269, "electrons": "43 σ, 50 π, 21 δ, 4 φ", "spin": 4, "S²": 6.01, "highest_filled_level_eV": -3.09, "dipole_D": -1.46, "spin_in_other_methods": {"MP2": 2, "CCSD(T)": 2}, "next_configuration_eV": 0.54, "starts_tried": 18}, {"distance_Å": 0.7, "screening": 0.0185, "electrons": "44 σ, 50 π, 20 δ, 4 φ", "spin": 2, "S²": 2.03, "highest_filled_level_eV": -3.09, "dipole_D": -4.76, "next_configuration_eV": 0.86, "starts_tried": 24}, {"distance_Å": 0.8, "screening": 0.0129, "electrons": "44 σ, 50 π, 20 δ, 4 φ", "spin": 2, "S²": 2.03, "highest_filled_level_eV": -3.34, "dipole_D": -4.07, "starts_tried": 18}, {"distance_Å": 0.9, "screening": 0.00901, "electrons": "44 σ, 50 π, 20 δ, 4 φ", "spin": 2, "S²": 2.02, "highest_filled_level_eV": -3.27, "dipole_D": -3.64, "starts_tried": 17}, {"distance_Å": 1.0, "screening": 0.00637, "electrons": "44 σ, 50 π, 20 δ, 4 φ", "spin": 2, "S²": 2.02, "highest_filled_level_eV": -3.34, "dipole_D": -3.55, "starts_tried": 17}, {"distance_Å": 1.1, "screening": 0.00458, "electrons": "44 σ, 50 π, 20 δ, 4 φ", "spin": 2, "S²": 2.01, "highest_filled_level_eV": -3.44, "dipole_D": -3.69, "starts_tried": 13}, {"distance_Å": 1.2, "screening": 0.00335, "electrons": "44 σ, 50 π, 20 δ, 4 φ", "spin": 2, "S²": 2.01, "highest_filled_level_eV": -3.52, "dipole_D": -3.97, "starts_tried": 12}, {"distance_Å": 1.3, "screening": 0.00248, "electrons": "44 σ, 50 π, 20 δ, 4 φ", "spin": 2, "S²": 2.01, "highest_filled_level_eV": -3.56, "dipole_D": -4.29, "starts_tried": 10}, {"distance_Å": 1.4, "screening": 0.00185, "electrons": "44 σ, 50 π, 20 δ, 4 φ", "spin": 2, "S²": 2.01, "highest_filled_level_eV": -3.57, "dipole_D": -4.54, "starts_tried": 10}, {"distance_Å": 1.5, "screening": 0.00138, "electrons": "44 σ, 50 π, 20 δ, 4 φ", "spin": 2, "S²": 2.01, "highest_filled_level_eV": -3.56, "dipole_D": -4.69, "starts_tried": 10}, {"distance_Å": 1.6, "screening": 0.00103, "electrons": "44 σ, 50 π, 20 δ, 4 φ", "spin": 2, "S²": 2.01, "highest_filled_level_eV": -3.54, "dipole_D": -4.71, "starts_tried": 10}, {"distance_Å": 1.8, "screening": 0.000566, "electrons": "44 σ, 50 π, 20 δ, 4 φ", "spin": 2, "S²": 2.01, "highest_filled_level_eV": -3.54, "dipole_D": -4.44, "starts_tried": 10}, {"distance_Å": 2.0, "screening": 0.000306, "electrons": "44 σ, 50 π, 20 δ, 4 φ", "spin": 2, "S²": 2.01, "highest_filled_level_eV": -3.59, "dipole_D": -3.91, "starts_tried": 10}, {"distance_Å": 2.2, "screening": 0.000158, "electrons": "44 σ, 50 π, 20 δ, 4 φ", "spin": 2, "S²": 2.01, "highest_filled_level_eV": -3.67, "dipole_D": -3.29, "starts_tried": 10}, {"distance_Å": 2.4, "screening": 7.61e-05, "electrons": "44 σ, 50 π, 20 δ, 4 φ", "spin": 2, "S²": 2.01, "highest_filled_level_eV": -3.76, "dipole_D": -2.68, "starts_tried": 10}, {"distance_Å": 2.6, "screening": 3.17e-05, "electrons": "44 σ, 50 π, 20 δ, 4 φ", "spin": 2, "S²": 2.01, "highest_filled_level_eV": -3.84, "dipole_D": -2.13, "starts_tried": 10}, {"distance_Å": 2.8, "screening": 8.86e-06, "electrons": "44 σ, 50 π, 20 δ, 4 φ", "spin": 2, "S²": 2.01, "highest_filled_level_eV": -3.93, "dipole_D": -1.66, "starts_tried": 10}, {"distance_Å": 3.0, "screening": -1.86e-06, "electrons": "44 σ, 50 π, 20 δ, 4 φ", "spin": 2, "S²": 2.01, "highest_filled_level_eV": -3.99, "dipole_D": -1.28, "next_configuration_eV": 0.71, "starts_tried": 10}, {"distance_Å": 3.25, "screening": -6.55e-06, "electrons": "44 σ, 50 π, 20 δ, 4 φ", "spin": 2, "S²": 2.01, "highest_filled_level_eV": -4.06, "dipole_D": -0.9, "next_configuration_eV": 0.43, "starts_tried": 10}]}, "convergence_with_the_basis": [{"distance_Å": 0.5, "r²SCAN_eV": {"double_zeta": 3532.3, "triple_zeta": 3501.6, "quadruple_zeta": 3497.9}, "triple_over_quadruple_in_%": 0.1}, {"distance_Å": 1.0, "r²SCAN_eV": {"double_zeta": 273.2, "triple_zeta": 270.6, "quadruple_zeta": 269.6}, "triple_over_quadruple_in_%": 0.4}, {"distance_Å": 1.6, "r²SCAN_eV": {"double_zeta": 27.63, "triple_zeta": 27.29, "quadruple_zeta": 27.15}, "triple_over_quadruple_in_%": 0.5}, {"distance_Å": 2.2, "r²SCAN_eV": {"double_zeta": 3.113, "triple_zeta": 3.059, "quadruple_zeta": 3.026}, "triple_over_quadruple_in_%": 1.1}], "against_VASP": {"about": "How close VASP's PAW files can come. These are other runs than those above: r²SCAN without spin and with Fermi smearing of 0.3 eV, for the pair and its atoms, so that both codes treat spin and occupations alike. The values are free energies. VASP had its PBE-made files, a cubic box of 11 Å and the stated cutoff. Its error is against PySCF with all electrons, and includes those of its frozen cores, its overlapping spheres, its cutoff and its box, and that of PySCF's basis. The box's reached 3.5% in tests with Cs, at 3 eV. VASP's error is given as a percentage only where the all-electron repulsion is over 3 eV. A null is a run that didn't converge or finish, as VASP's may not where its spheres overlap far.", "values": [{"distance_Å": 1.1, "all_electrons_eV": 177.2, "VASP_eV": {"Kr and Pb at 400 eV": 146.6, "Kr and Pb_d at 400 eV": 187.6, "Kr_GW and Pb_sv_GW at 900 eV": 152.1}, "error_in_%": {"Kr and Pb at 400 eV": -17.3, "Kr and Pb_d at 400 eV": 5.9, "Kr_GW and Pb_sv_GW at 900 eV": -14.2}}, {"distance_Å": 1.2, "all_electrons_eV": 118.9, "VASP_eV": {"Kr and Pb at 400 eV": 111.8, "Kr and Pb_d at 400 eV": 130.0, "Kr_GW and Pb_sv_GW at 900 eV": 106.8}, "error_in_%": {"Kr and Pb at 400 eV": -6.0, "Kr and Pb_d at 400 eV": 9.3, "Kr_GW and Pb_sv_GW at 900 eV": -10.1}}, {"distance_Å": 1.3, "all_electrons_eV": 81.29, "VASP_eV": {"Kr and Pb at 400 eV": 83.36, "Kr and Pb_d at 400 eV": 88.61, "Kr_GW and Pb_sv_GW at 900 eV": 76.47}, "error_in_%": {"Kr and Pb at 400 eV": 2.6, "Kr and Pb_d at 400 eV": 9.0, "Kr_GW and Pb_sv_GW at 900 eV": -5.9}}, {"distance_Å": 1.4, "all_electrons_eV": 56.26, "VASP_eV": {"Kr and Pb at 400 eV": 60.88, "Kr and Pb_d at 400 eV": 60.07, "Kr_GW and Pb_sv_GW at 900 eV": 54.96}, "error_in_%": {"Kr and Pb at 400 eV": 8.2, "Kr and Pb_d at 400 eV": 6.8, "Kr_GW and Pb_sv_GW at 900 eV": -2.3}}, {"distance_Å": 1.5, "all_electrons_eV": 39.23, "VASP_eV": {"Kr and Pb at 400 eV": 43.74, "Kr and Pb_d at 400 eV": 40.93, "Kr_GW and Pb_sv_GW at 900 eV": 39.29}, "error_in_%": {"Kr and Pb at 400 eV": 11.5, "Kr and Pb_d at 400 eV": 4.3, "Kr_GW and Pb_sv_GW at 900 eV": 0.2}}, {"distance_Å": 1.6, "all_electrons_eV": 27.47, "VASP_eV": {"Kr and Pb at 400 eV": 31.05, "Kr and Pb_d at 400 eV": 28.18, "Kr_GW and Pb_sv_GW at 900 eV": 27.86}, "error_in_%": {"Kr and Pb at 400 eV": 13.0, "Kr and Pb_d at 400 eV": 2.6, "Kr_GW and Pb_sv_GW at 900 eV": 1.4}}, {"distance_Å": 1.8, "all_electrons_eV": 13.56, "VASP_eV": {"Kr and Pb at 400 eV": 15.28, "Kr and Pb_d at 400 eV": 13.73, "Kr_GW and Pb_sv_GW at 900 eV": 13.74}, "error_in_%": {"Kr and Pb at 400 eV": 12.7, "Kr and Pb_d at 400 eV": 1.3, "Kr_GW and Pb_sv_GW at 900 eV": 1.4}}, {"distance_Å": 2.0, "all_electrons_eV": 6.694, "VASP_eV": {"Kr and Pb at 400 eV": 7.389, "Kr and Pb_d at 400 eV": 6.778, "Kr_GW and Pb_sv_GW at 900 eV": 6.726}, "error_in_%": {"Kr and Pb at 400 eV": 10.4, "Kr and Pb_d at 400 eV": 1.3, "Kr_GW and Pb_sv_GW at 900 eV": 0.5}}, {"distance_Å": 2.2, "all_electrons_eV": 3.272, "VASP_eV": {"Kr and Pb at 400 eV": 3.507, "Kr and Pb_d at 400 eV": 3.317, "Kr_GW and Pb_sv_GW at 900 eV": 3.272}, "error_in_%": {"Kr and Pb at 400 eV": 7.2, "Kr and Pb_d at 400 eV": 1.4, "Kr_GW and Pb_sv_GW at 900 eV": 0.0}}, {"distance_Å": 2.4, "all_electrons_eV": 1.577, "VASP_eV": {"Kr and Pb at 400 eV": 1.629, "Kr and Pb_d at 400 eV": 1.602, "Kr_GW and Pb_sv_GW at 900 eV": 1.572}}]}, "run_times": ["a free atom's levels in PySCF, in r²SCAN and then Hartree–Fock, to choose its frozen core, 2 runs (1 atoms): 3 to 9 s each on 16 vCPUs (AMD EPYC, Intel Xeon).", "all-electron runs of a free atom in PySCF: a search of its configurations in r²SCAN, and then LDA, PBE0, ωB97M-V, Hartree–Fock, MP2 and CCSD(T), 2 runs (1 atoms): 44 to 84 s each on 16 vCPUs (AMD EPYC, Intel Xeon).", "all-electron runs of the pair at each distance in PySCF: a search of its configurations in r²SCAN, and then LDA, PBE0, ωB97M-V, Hartree–Fock, MP2 and CCSD(T) (2 atoms): 8,719 s on 32 vCPUs (Intel Xeon).", "a search of the pair's configurations, in all-electron Hartree–Fock in PySCF (2 atoms): 1,713 s on 32 vCPUs (AMD EPYC).", "all-electron r²SCAN single points without spin in PySCF, of the pair and its atoms (2 atoms): 165 s on 16 vCPUs (Intel Xeon)."]}